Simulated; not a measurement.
{"formula": "Zr2Ir6B", "space_group": "Fm-3m", "property": "orbital make-up of the electronic states", "method": {"name": "r²SCAN, with Löwdin's projections of the states", "program": "our DFT code", "known_error": "In our tests on 61 crystals, our DFT code and VASP agreed within 0.05 eV on a centre and 1 point on a share nine times in ten, but another choice of orbitals often changes a share by 10 to 60% of itself, and typically moves a centre by 0.1 eV, or by 0.3 for an early metal's d and 0.7 for a metal's p."}, "notes": ["Our DFT code projects the states on free atoms' orbitals, made orthogonal by Löwdin's method, and our own script averages over energy, so counts and shares are approximate.", "A shell's centre is the mean energy of the middle 80% of its filled states, over all its element's atoms, and its marks are the means around their 10% and 90% points. Its count includes its share of the bonds, so a formally empty shell has one too.", "Energies are from the Fermi level, and states are counted down to −12 eV, or −17 for Zr 4d and B 2p. A shell may have gaps between its marks, so its centre is a mean and needn't be a level. Weight in a distant band can pull a mark far out, and the centre too.", "Densities of states are of both spins, and are converged to about 5%, except beside narrow peaks and in dips. Those at the Fermi level are averaged over about 0.1 eV, so beside a steep edge they take in its tail.", "The rest of the states lies in shells that aren't named, such as most elements' outer s, or in no orbital, as between the atoms. Most metals' empty p shells aren't projected on, so their neighbours' counts and shares take in part of that weight.", "These states are calculated without spin–orbit coupling, which would split Ir 5d."], "values": {"filled_shells": {"Zr 4d": {"electrons_per_atom": 2.9, "centre_eV": -3.62, "lower_mark_eV": -6.3, "upper_mark_eV": -1.4}, "Ir 5d": {"electrons_per_atom": 7.9, "centre_eV": -3.61, "lower_mark_eV": -6.2, "upper_mark_eV": -1.4}, "B 2p": {"electrons_per_atom": 2.6, "centre_eV": -5.98, "lower_mark_eV": -8.1, "upper_mark_eV": -2.1}}, "states_at_the_fermi_level_per_eV_per_atom": 0.36, "mean_states_per_eV_per_atom_in_ranges_from_the_fermi_level": {"−1.5 to 0 eV": 0.48, "−0.3 to 0 eV": 0.31, "0 to 0.3 eV": 0.43, "0 to 1.5 eV": 0.34}, "shares_at_the_fermi_level_percent": {"Ir 5d": 86, "Zr 4d": 5, "B 2p": 2, "the rest": 6}, "states_at_the_fermi_level_per_eV_per_atom_of_its_element": {"Zr 4d": 0.088, "Ir 5d": 0.46, "B 2p": 0.066}}, "structure": {"cell": {"a": 8.072}, "sites": [["Zr", "8c", 0.25, 0.25, 0.25], ["Ir", "24e", 0.258, 0, 0], ["B", "4a", 0, 0, 0]], "relaxed_in": "r²SCAN", "starting_structure": "a calculated one from the Materials Project"}, "ground_state": {"method": "r²SCAN", "program": "our DFT code", "energy_above_hull_meV_per_atom": 0, "magnetic_order": "none"}, "notes_on_the_results": {"notes": ["Within 1.5 eV of the Fermi level the density of states, per eV and atom and averaged over about 0.1 eV, is highest (1.44) at the lower end of that range. Within 1.5 eV of the Fermi level it is lowest (0.093) at +1.05 eV."]}, "run_times": {"this_property": ["Our DFT code, r²SCAN single point with density of states (9 atoms, 8×8×8 k-mesh, 14×14×14 k-mesh for the density of states): 18 s on 4 vCPUs (AMD EPYC)."]}}